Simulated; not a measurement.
{"formula": "Ta2AgAl3", "space_group": "P6_3/mmc", "property": "relaxed structure and formation energy", "method": {"name": "r²SCAN", "program": "dft", "known_error": "On alloys and other crystals with few anions or none in our tests, it missed measured formation enthalpies by 0.05 eV per atom and volumes by 1.5% on average. Its competing phases and elements may have used any of our builds. Put on one zero, their energies agreed within 0.13 meV per atom in nine of ten, but about one magnetic run in fifty ended in another state."}, "notes": ["A learned potential took the relaxation's first steps, and DFT finished it. No distortion of lower symmetry was looked for, except any that an order of spins or orbitals brings, so the crystal may be unstable against one.", "The values with spin–orbit coupling rest on a further run, with no atom moved. All the others leave it out.", "The hull is built from a list of measured and predicted phases of these elements, in the same method. Most of those were relaxed by a learned potential and then loosely by DFT, which in a few left the potential's cell as it was.", "In our tests the cohesive energies of 22 transition metals missed by 0.4 eV per atom on average, and a compound carries its elements' errors in proportion.", "The states at the Fermi level are averaged over about 0.1 eV.", "The formation energy is relative to bcc Ta, fcc Ag and fcc Al.", "Our list of phases has no other structure of this formula, so none was compared."], "structure": {"cell": {"a": 5.19, "c": 8.119}, "sites": [["Ta", "4f", "1/3", "2/3", 0.0704], ["Ag", "2a", 0, 0, 0], ["Al", "6h", 0.8272, 0.6544, 0.25]], "relaxed_in": "r²SCAN", "before_relaxation": {"source": "a guess, made by putting other elements into a known structure and scaling its cell", "space_group": "P6_3/mmc", "cell": {"a": 5.225, "c": 8.186}, "sites": [["Ta", "4f", "1/3", "2/3", 0.0724], ["Ag", "2a", 0, 0, 0], ["Al", "6h", 0.8265, 0.653, 0.25]]}}, "values": {"formation_energy_eV_per_atom": -0.274, "energy_above_hull_meV_per_atom": 13, "cohesive_energy_eV_per_atom": 5.2, "band_gap_eV": 0.0, "states_at_fermi_level_per_eV_per_atom": 0.19, "unenhanced_sommerfeld_coefficient_mJ_per_K2_per_mol_of_atoms": 0.44, "density_g_per_cm3": 9.66, "volume_Å3_per_atom": 15.79, "magnetic_order": "none", "formation_energy_with_spin_orbit_eV_per_atom": -0.278, "band_gap_with_spin_orbit_eV": 0.0, "states_at_fermi_level_with_spin_orbit_per_eV_per_atom": 0.17, "dimensions_of_bonding": 3, "is_polar": false, "nearest_neighbours_Å": {"Al–Al": 2.5, "Ag–Al": 2.56, "Ta–Ta": 2.92}, "neighbours": {"Ta": "4 Ta (1 at 2.92 and 3 at 3.21 Å), 9 Al at 2.98 Å and 3 Ag at 3.05 Å", "Ag": "6 Al at 2.56 Å and 6 Ta at 3.05 Å [icosahedron]", "Al": "4 Al (2 at 2.50 and 2 at 2.69 Å), 2 Ag at 2.56 Å and 6 Ta at 2.98 Å [icosahedron]"}, "lowest_mixture_of_other_formulas": [{"formula": "TaAl3", "space_group": "I4/mmm", "share_of_atoms": 0.533, "formation_energy_eV_per_atom": -0.369, "structure_is_from": "the Materials Project"}, {"formula": "Ta2Al", "space_group": "P4_2/mnm", "share_of_atoms": 0.3, "formation_energy_eV_per_atom": -0.302, "structure_is_from": "the Materials Project"}, {"formula": "Ag", "share_of_atoms": 0.167}], "energy_above_that_mixture_meV_per_atom": 13}, "notes_on_the_results": {"notes": ["No lower state came from starting with parallel spins.", "It has no gap, as the valence and conduction bands overlap, by at least 0.48 eV.", "With spin–orbit coupling it has no gap, as the valence and conduction bands overlap by at least 0.28 eV. Without it there is none, as they overlap by at least 0.48 eV. The two overlaps come from different k-points, so a change in them needn't all be the coupling's."]}, "run_times": {"relaxation_and_ground_state": ["The learned potential PET-MAD, first guess at the structure, which DFT may not use (12 atoms): 16 s on 4 vCPUs (AMD EPYC).", "r²SCAN single point, 5 runs (12 atoms): from 7 s (245 k-points, light settings) to 13 s (600 k-points) on 4 vCPUs (AMD EPYC), summing to 48 s.", "r²SCAN relaxation (12 atoms, 245 k-points, 5 steps): 8 s on 16 vCPUs (AMD EPYC).", "r²SCAN single point with band energies, 2 runs (12 atoms, 320 k-points): 7 s (bands at 125 k-points) and 12 s (bands at 328 k-points) on 16 vCPUs (AMD EPYC).", "r²SCAN single point with band energies, 2 runs (12 atoms, 320 k-points): 12 s (bands at 43 k-points) and 12 s (bands at 35 k-points) on 4 vCPUs (AMD EPYC).", "r²SCAN single point with density of states (12 atoms, 144 k-points, 1,152-point k-mesh for the density of states): 15 s on 4 vCPUs (AMD EPYC).", "r²SCAN+SOC single point with density of states (12 atoms, 144 k-points, 1,152-point k-mesh for the density of states): 18 s on 16 vCPUs (AMD EPYC).", "r²SCAN+SOC single point with band energies (12 atoms, 144 k-points, bands at 12 k-points): 10 s on 16 vCPUs (AMD EPYC).", "Together these used 22 vCPU-minutes."]}}